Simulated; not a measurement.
{"formula": "In2GeS4", "space_group": "Pnma", "property": "point defect", "of": {"defect": "Ge on In's site", "site": ["In", "4c", 0.1247, 0.25, 0.6371]}, "method": {"name": "r²SCAN supercell at one k-point, searched from several starting structures in PBEsol, corrected for its size, and set against HSE06's band edges", "program": "VASP 6.6.1, with our DFT code for the band edges and the permittivity, and pydefect 0.10.1 for the correction"}, "notes": ["Charges from +1 to −1 were calculated, in a supercell of 84 atoms whose images lie 11.7 Å apart. There, at one mean-value k-point, away from Γ, VASP relaxed twelve defect structures with PBEsol, and then, with r²SCAN, the best at each charge that the defect held. A relaxation stops, often at its first step in the second functional, once it is predicted to gain under 4 meV more in the first or 8 meV in the second, and that gain is counted. One that runs out of steps may have up to 50 meV left. The size correction (after Kumagai and Oba) uses a static permittivity of 13 to 21 by axis. Of two sites it is on the one that is lowest at a charge of +1, by 0.33 eV in PBEsol. Its other charges were started only there, and on another site its levels may differ.", "Only the nearest neighbours are listed, so longer bonds may be left out."], "caution": "Some of these results are doubtful; see the notes after them.", "structure": {"cell": {"a": 12.707, "b": 3.891, "c": 12.839}, "sites": [["In", "4c", 0.0711, 0.25, 0.0955], ["In", "4c", 0.1247, 0.25, 0.6371], ["Ge", "4c", 0.3189, 0.25, 0.8662], ["S", "4c", 0.0889, 0.25, 0.4478], ["S", "4c", 0.265, 0.25, 0.1877], ["S", "4c", 0.3803, 0.25, 0.4741], ["S", "4c", 0.4673, 0.25, 0.7421]], "relaxed_in": "r²SCAN", "starting_structure": "a guess, made by putting other elements into another crystal's structure, and relaxing or resizing it with learned potentials"}, "values": {"host_band_gap_eV": 1.29, "stable_charges": [1, -1], "further_charges_may_be_stable": true, "transition_levels": [{"charges": "+1/-1", "above_valence_band_eV": 0.8, "below_conduction_band_eV": 0.5}], "formation_energy_with_fermi_level_at_valence_band_top_eV": {"+1": -0.12, "-1": 1.48}, "formation_energy_with_fermi_level_in_mid_gap_eV": 0.53, "growth_for_these_energies": {"favours_the_defect": "most", "chemical_potentials_from_elements_at_0_K_eV": {"Ge": 0.0, "In": -1.01}, "in_equilibrium_with": ["the phases into which the crystal would decompose, in its place", "elemental Ge", "solid GeS₂ from the Materials Project", "solid In₂S₃ from the Materials Project"]}}, "ground_state": {"method": "r²SCAN", "program": "our DFT code", "energy_above_hull_meV_per_atom": 43, "magnetic_order": "none"}, "notes_on_the_results": {"notes": ["Aligned by the mean electrostatic potential, HSE06's valence-band top lies 0.27 eV below r²SCAN's, and its conduction-band bottom 0.13 eV above r²SCAN's, whose gap is 0.90 eV with the supercell's settings. Unless it is said below, a deep level stays put while those edges move, so its depth changes by that edge's shift.", "The level (+1/−1) takes more than one electron at once, but there the charge 0 lies 0.05 eV higher with its electron self-trapped (and its self-interaction taken out), so near that a negative U isn't shown.", "At a charge of +1, it has 4 S at 2.25 to 2.30 Å, where In had 4 S at 2.47 to 2.53 Å. At a charge of −1, it has 4 S at 2.50 to 2.78 Å, where In had 4 S at 2.47 to 2.53 Å.", "These energies put the crystal 43 meV per atom above its competing phases of other formulas, so it is taken as level with them, which narrows the chemical potentials' range or fixes them.", "The following capture's numbers are only for information, and aren't settled, since one of its two states is never stable. At a charge of 0 the defect can capture a hole from the valence-band top, which frees 0.85 eV. The atoms then move, by 4.0 amu^½ Å in mass-weighted distance, and give 0.72 eV to phonons, so the emission peaks at 0.13 eV. Of that relaxation, 0.10 eV is the correction for the cell's size, mostly for the ions' polarisation beyond it. The motion and its forces are only those within the cell. By the forces that set off that motion, the phonons' mean energy is 26 meV, and so the Huang–Rhys factor is 28. That makes the band 0.32 eV wide at half its height in the cold, and 0.47 eV at 300 K. The two states' parabolas cross 0.01 eV up, which is the classical barrier to capture without light. Any error in HSE06's gap passes into these energies. This capture is at the level (+1/0), 0.85 eV above the valence-band top and 0.45 eV below the conduction-band bottom. That isn't among the levels above, since the state at a charge of 0 misses being stable by 0.05 eV where it comes nearest. In that state the electron traps itself. 26% of its orbital is on one Ge, with 46% in all on four S nearby. The Ge's 4 bonds to S, of 2.25 to 2.30 Å, lengthen by between 0.10 and 0.28 Å.", "With the Fermi level at the valence-band top, the formation energy is 0.73 eV at a charge of 0. By these runs that charge is never stable.", "With the Fermi level less than 0.12 eV above the valence-band top its energy is below zero, so it would form until it had pushed the Fermi level back.", "The remaining notes are on the crystal's structure and ground state.", "At its size, the gap in r²SCAN is typically 20 to 40% too narrow, by our tests, and can be under half the real one."], "on_the_method": {"known_error": "This sort of defect wasn't checked systematically, but donors' levels deeper than 0.1 eV were 0.4 eV from measured ones on average, and anion vacancies' 0.6 eV; formation energies were 0.5 eV off for Schottky and Frenkel pairs, nearly all in halides, and a like calculation of neutral oxygen vacancies was 0.8 eV off."}}, "run_times": {"this_property": ["Our DFT code, r²SCAN single point (28 atoms, 20 k-points): 21 s on 4 vCPUs (AMD EPYC).", "Our DFT code, HSE06 single point (28 atoms, 24 k-points): 3.4 min on 32 vCPUs (AMD EPYC).", "Our DFT code, r²SCAN single point with band energies (28 atoms, 32 k-points, bands at 4 k-points): 24 s on 4 vCPUs (AMD EPYC).", "Our DFT code, r²SCAN DFPT Γ-point phonons, permittivity and Born charges with their ground state (28 atoms, 40 k-points, 176-point k-mesh for the density and further k-points of its own for the field's response): 5.3 min on 16 vCPUs (AMD EPYC).", "pydefect, finite-size charge corrections, 16 runs: 2 to 4 s each on 4 vCPUs (Intel Xeon), summing to 44 s.", "Its runs, timed or not, include those on the perfect crystal, and any on an element, but not those behind its hull of competing phases."]}}